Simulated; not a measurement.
{"formula": "Sr2AlRuO6", "space_group": "Fm-3m", "property": "Bader charges", "method": {"name": "r²SCAN, with Bader's analysis of the density", "program": "our DFT code", "known_error": "In our tests on over 100 crystals, our DFT code's and VASP's mean charges of an element differed by 0.01 e in the median, and by about 0.3 e at most, in perchlorates, where our DFT code's match a calculation with all the electrons."}, "notes": ["A Bader charge is not an oxidation state: in a salt it's usually smaller, and in an alloy it also counts how the atoms share the space.", "Our own script averages the atoms' charges, and gives any maximum of the density on a bond between two like atoms of a non-metal or metalloid to those atoms.", "The remaining notes are on the crystal's structure and ground state.", "r²SCAN can choose the wrong magnetic order, or give one to a crystal that really has none."], "caution": "The crystal's structure or ground state is in some doubt; see the notes after the results.", "values": {"mean_charges_e": {"Sr": 1.63, "Al": 2.6, "Ru": 2.12, "O": -1.33}, "mean_basin_volumes_Å3": {"Sr": 14.9, "Al": 3.1, "Ru": 9.4, "O": 11.9}}, "structure": {"cell": {"a": 7.695}, "sites": [["Sr", "8c", 0.25, 0.25, 0.25], ["Al", "4a", 0, 0, 0], ["Ru", "4b", 0.5, 0.5, 0.5], ["O", "24e", 0.2471, 0, 0]], "relaxed_in": "r²SCAN", "starting_structure": "a calculated one from the Alexandria database"}, "ground_state": {"method": "r²SCAN", "program": "our DFT code", "energy_above_hull_meV_per_atom": 0, "magnetic_order": "antiferromagnetic"}, "notes_on_the_results": {"notes": ["The remaining notes are on the crystal's structure and ground state.", "Without a U, the gap in r²SCAN of a compound with moments on an open d shell can be several times too narrow.", "The ground state leaves out spin–orbit coupling, which is strong on Ru, and can change or remove the moments, and with them the order and any gap."]}, "run_times": {"this_property": ["Our DFT code, r²SCAN single point with Bader charges (20 atoms, 245 k-points, spin-polarised): 14 s on 16 vCPUs (AMD EPYC)."]}}